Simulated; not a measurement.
{"layers_of": "H", "formula": "H", "series": "Only the coverage changes.", "face": "Rh(100)", "about": "Part of a network of reactions for the thermal atomic layer deposition of Rh on itself. The slab was cut from the crystal at rev-vdW-DF2's lattice (a = 3.811 Å), and is 7.6 Å thick, with its lowest 60% of atoms held. In rev-vdW-DF2 its surface energy is 14% above that of the lowest face that was tried, (111). In rev-vdW-DF2's tests of this slab with Cl, CO and an adatom, a finer k-mesh than the energies' moved an energy of adsorption by up to 0.01 eV (0.6%), a wider cell (where the site was the same) by 0.007 eV (0.4%), and more held layers by 0.02 eV (1.1%), where the percentages are of those energies' mean size.", "method": "Plane-wave PAW DFT in our DFT code. rev-vdW-DF2 made the structures and vibrations, from starts that learned potentials proposed, and r²SCAN+rVV10, optB88-vdW and RPBE are single points on those structures. optB88-vdW is close kin to rev-vdW-DF2, so their agreement shows little. RPBE has no dispersion, so it binds large fragments too weakly, to the slab and to each other. A star marks what is adsorbed. Energies are electronic, with no zero-point energy unless they say so. PET-MAD ran with D3 dispersion. The slab is Rh80, with its lowest 48 atoms held, in a cell of 1.16 nm² by 22.5 Å, with a dipole correction. Its k-mesh is 2×2 shifted for structures and 3×3 for energies, which are extrapolated from a Gaussian smearing of 0.2 eV. Each energy had a search for lower electronic states. rev-vdW-DF2's also tested for a magnet, and the other methods have spin only where it found one. Each layer is the lowest that was found with every copy whole and touching the slab, and with no atom of the slab over about 1.8 Å from its site. It has to repeat with the cell, so an order that doesn't fit is missed. Copies may not come within bonding distance, of about 1.25 single bonds, except by metal, Si or B atoms, or as bare P. Nothing here tests a layer against breaking up, or against a compound of the film.", "known_errors": ["Against 9 binding energies of H, O and small molecules on Ru, Rh and Ir, derived from measurements, the mean absolute error was 0.33 eV (29% of the mean size) in rev-vdW-DF2, 0.49 (43%) in r²SCAN+rVV10, 0.33 (29%) in optB88-vdW and 0.29 (25%) in RPBE. In rev-vdW-DF2, all of them were too strong. RPBE's error is mostly that of NH₃ and two alkanes, which it binds too weakly or not at all. In rev-vdW-DF2, 7 differences between them of over 0.2 eV (0.61 on average) were 25% off, and 100% had the right sign. So rev-vdW-DF2 missed our pass mark (0.2 eV and 25%, with differences under 50% off and 85% right in sign). Trends between faces are barely tested. No measured case had a halogen, a precursor or a large ligand, or was on Mo or a compound.", "Against the 7 densest layers seen in vacuum on Ru and Rh, the mean absolute error was 0.10 of a layer (17% of the mean size) in rev-vdW-DF2, 0.14 (23%) in r²SCAN+rVV10, 0.10 (17%) in optB88-vdW and 0.08 (14%) in RPBE. Ours end where one more molecule binds by under 30 kT, partly at assumed temperatures, and Cl's and Br's were 56% and 31% too dense in rev-vdW-DF2, though slow sticking may limit the measured ones. Against 2 measured falls of binding with coverage on Ru, the mean absolute error was 0.18 eV (41% of the mean size) in rev-vdW-DF2, 0.15 (34%) in r²SCAN+rVV10, 0.18 (40%) in optB88-vdW and 0.07 (16%) in RPBE. So rev-vdW-DF2 met our pass mark (20% in the layers, and 0.2 eV and 50% in the falls). No measured case was of a large ligand, or on Mo or a compound.", "For 42 random fragments and faces, a search twice as long from another seed differed by 0.010 eV a copy on average over 216 counts (4% of their mean change with coverage), and 0.24 at worst, where no atom of the slab had moved by over 0.8 Å. Where one had, it was 0.037 eV a copy on average over 69 counts (11% of their mean change with coverage), and 0.23 at worst.", "In 54 random cases with no spin in the narrower cells, VASP's r²SCAN+rVV10 gave the changes in a copy's mean energy with coverage within 0.011 eV of this program's on average (2.4% of their mean size), and 0.05 eV at worst."], "search": "At each count the learned potential PET-MAD began 64 to 112 relaxations, of ordered and random arrangements and of changes to the lowest. Another learned potential also ranked the lowest, with short anneals. DFT relaxed up to 4 of each count, and a lower one may exist.", "reaction": "½ H2(g) → H*", "how_to_read": "A further copy's energy is the mean for those added since the row before. Structures have z from the clean slab's highest atom. Only the last listed copy vibrates, with everything else still, and it needn't be a typical one.", "clean_face_in_rev-vdW-DF2": {"sides_Å": [[10.78, 0.0], [0.0, 10.78]], "repeats_of_its_smallest_cell": 16, "work_function_eV": 5.37, "highest_atoms_Å": "Rh 1.35 1.35 -1.82; Rh 1.35 4.04 -1.82; Rh 1.35 6.74 -1.82; Rh 1.35 9.43 -1.82; Rh 4.04 1.35 -1.82; Rh 4.04 4.04 -1.82; Rh 4.04 6.74 -1.82; Rh 4.04 9.43 -1.82; Rh 6.74 1.35 -1.82; Rh 6.74 4.04 -1.82; Rh 6.74 6.74 -1.82; Rh 6.74 9.43 -1.82; Rh 9.43 1.35 -1.82; Rh 9.43 4.04 -1.82; Rh 9.43 6.74 -1.82; Rh 9.43 9.43 -1.82; Rh 0.00 0.00 0.00; Rh 0.00 2.70 0.00; Rh 0.00 5.39 0.00; Rh 0.00 8.09 0.00; Rh 2.70 0.00 0.00; Rh 2.70 2.70 0.00; Rh 2.70 5.39 0.00; Rh 2.70 8.09 0.00; Rh 5.39 0.00 0.00; Rh 5.39 2.70 0.00; Rh 5.39 5.39 0.00; Rh 5.39 8.09 0.00; Rh 8.09 0.00 0.00; Rh 8.09 2.69 0.00; Rh 8.08 5.39 0.00; Rh 8.09 8.09 0.00"}, "layers": [{"copies": 1, "per_nm²": 0.9, "each_further_copy_eV": {"rev-vdW-DF2": -0.52, "r²SCAN+rVV10": -0.64, "optB88-vdW": -0.48, "RPBE": -0.37, "range": "0.27 eV, 54% of their mean size (0.16 eV without RPBE)", "signs": "agree"}, "in_rev-vdW-DF2": {"copies_by_their_bonds": {"H to 2 Rh": 1}, "bonds_to_the_slab_Å": {"H–Rh": "1.76 to 1.77"}, "mean_bader_charge_e": -0.16, "work_function_eV": 5.41, "largest_move_of_a_slab_atom_Å": 0.03, "the_last_copy's_wavenumbers_cm-1": "258 975 1283", "structure_Å": "H 1.35 0.00 1.16"}}, {"copies": 3, "per_nm²": 2.6, "each_further_copy_eV": {"rev-vdW-DF2": -0.53, "r²SCAN+rVV10": -0.65, "optB88-vdW": -0.48, "RPBE": -0.37, "range": "0.28 eV, 55% of their mean size (0.17 eV without RPBE)", "signs": "agree"}, "mean_of_all_copies_eV": {"rev-vdW-DF2": -0.52, "r²SCAN+rVV10": -0.65, "optB88-vdW": -0.48, "RPBE": -0.37}, "in_rev-vdW-DF2": {"copies_by_their_bonds": {"H to 2 Rh": 3}, "bonds_to_the_slab_Å": {"H–Rh": "1.75 to 1.77"}, "to_the_nearest_other_copy_Å": "2.70", "mean_bader_charge_e": -0.15, "work_function_eV": 5.47, "largest_move_of_a_slab_atom_Å": 0.05, "the_last_copy's_wavenumbers_cm-1": "267 958 1308", "structure_Å": "H 6.74 8.09 1.18; H 4.04 8.09 1.17; H 9.44 8.09 1.17"}}, {"copies": 6, "per_nm²": 5.2, "each_further_copy_eV": {"rev-vdW-DF2": -0.52, "r²SCAN+rVV10": -0.65, "optB88-vdW": -0.47, "RPBE": -0.36, "range": "0.29 eV, 58% of their mean size (0.18 eV without RPBE)", "signs": "agree"}, "mean_of_all_copies_eV": {"rev-vdW-DF2": -0.52, "r²SCAN+rVV10": -0.65, "optB88-vdW": -0.48, "RPBE": -0.37}, "in_rev-vdW-DF2": {"copies_by_their_bonds": {"H to 2 Rh": 6}, "bonds_to_the_slab_Å": {"H–Rh": "1.76"}, "to_the_nearest_other_copy_Å": "2.69 to 4.26", "mean_bader_charge_e": -0.14, "work_function_eV": 5.56, "largest_move_of_a_slab_atom_Å": 0.05, "the_last_copy's_wavenumbers_cm-1": "271 939 1319", "structure_Å": "H 8.08 4.03 1.16; H 6.74 8.08 1.18; H 9.43 8.08 1.18; H 4.04 2.70 1.15; H 4.04 8.08 1.18; H 1.35 8.09 1.18"}}, {"copies": 9, "per_nm²": 7.7, "each_further_copy_eV": {"rev-vdW-DF2": -0.48, "r²SCAN+rVV10": -0.6, "optB88-vdW": -0.41, "RPBE": -0.33, "range": "0.27 eV, 59% of their mean size (0.19 eV without RPBE)", "signs": "agree"}, "mean_of_all_copies_eV": {"rev-vdW-DF2": -0.51, "r²SCAN+rVV10": -0.63, "optB88-vdW": -0.46, "RPBE": -0.35}, "in_rev-vdW-DF2": {"copies_by_their_bonds": {"H to 2 Rh": 8, "H to 3 Rh": 1}, "bonds_to_the_slab_Å": {"H–Rh": "1.76 to 2.00"}, "to_the_nearest_other_copy_Å": "2.69 to 3.03", "mean_bader_charge_e": -0.14, "work_function_eV": 5.62, "largest_move_of_a_slab_atom_Å": 0.05, "the_last_copy_is_bonded": "H to 3 Rh", "the_last_copy's_wavenumbers_cm-1": "243 295 745", "structure_Å": "H 8.07 4.04 1.17; H 6.73 1.39 0.67; H 1.35 8.06 1.18; H 4.04 2.68 1.17; H 9.43 7.96 1.17; H 4.04 8.09 1.18; H 6.74 8.07 1.18; H 9.43 0.16 1.15; H 1.37 1.33 0.67"}}, {"copies": 12, "per_nm²": 10.3, "each_further_copy_eV": {"rev-vdW-DF2": -0.47, "r²SCAN+rVV10": -0.59, "optB88-vdW": -0.4, "RPBE": -0.31, "range": "0.28 eV, 63% of their mean size (0.19 eV without RPBE)", "signs": "agree"}, "mean_of_all_copies_eV": {"rev-vdW-DF2": -0.5, "r²SCAN+rVV10": -0.62, "optB88-vdW": -0.44, "RPBE": -0.34}, "in_rev-vdW-DF2": {"copies_by_their_bonds": {"H to 2 Rh": 8, "H to 4 Rh": 4}, "bonds_to_the_slab_Å": {"H–Rh": "1.76 to 2.02"}, "to_the_nearest_other_copy_Å": "2.70 to 3.00", "mean_bader_charge_e": -0.14, "work_function_eV": 5.69, "largest_move_of_a_slab_atom_Å": 0.04, "the_last_copy_is_bonded": "H to 2 Rh", "the_last_copy's_wavenumbers_cm-1": "297 962 1308", "structure_Å": "H 4.05 4.04 0.65; H 1.35 1.34 0.65; H 9.44 9.43 0.65; H 6.74 6.73 0.65; H 1.34 5.25 1.16; H 9.43 2.55 1.16; H 6.73 10.64 1.16; H 4.04 7.94 1.16; H 4.05 0.15 1.16; H 1.35 8.24 1.16; H 9.44 5.54 1.16; H 6.74 2.85 1.16"}}, {"copies": 16, "per_nm²": 13.8, "each_further_copy_eV": {"rev-vdW-DF2": -0.51, "r²SCAN+rVV10": -0.62, "optB88-vdW": -0.49, "RPBE": -0.3, "range": "0.32 eV, 67% of their mean size (0.13 eV without RPBE)", "signs": "agree"}, "mean_of_all_copies_eV": {"rev-vdW-DF2": -0.5, "r²SCAN+rVV10": -0.62, "optB88-vdW": -0.45, "RPBE": -0.33}, "in_rev-vdW-DF2": {"copies_by_their_bonds": {"H to 2 Rh": 16}, "bonds_to_the_slab_Å": {"H–Rh": "1.76"}, "to_the_nearest_other_copy_Å": "2.69 to 2.70", "mean_bader_charge_e": -0.12, "work_function_eV": 5.87, "largest_move_of_a_slab_atom_Å": 0.03, "the_last_copy's_wavenumbers_cm-1": "397 935 1323", "structure_Å": "H 9.43 8.09 1.16; H 4.04 2.70 1.16; H 4.04 10.78 1.16; H 9.43 5.39 1.16; H 4.04 5.39 1.16; H 9.43 10.78 1.16; H 9.43 2.70 1.16; H 4.04 8.09 1.16; H 6.74 2.70 1.16; H 1.35 8.09 1.16; H 1.35 2.70 1.16; H 6.74 8.09 1.16; H 6.74 5.39 1.16; H 1.35 10.78 1.16; H 1.35 5.39 1.16; H 6.74 10.78 1.16"}}, {"copies": 19, "per_nm²": 16.3, "each_further_copy_eV": {"rev-vdW-DF2": -0.29, "r²SCAN+rVV10": -0.39, "optB88-vdW": -0.17, "RPBE": -0.16, "range": "0.23 eV, 91% of their mean size (0.22 eV without RPBE)", "signs": "agree"}, "mean_of_all_copies_eV": {"rev-vdW-DF2": -0.47, "r²SCAN+rVV10": -0.58, "optB88-vdW": -0.41, "RPBE": -0.3}, "in_rev-vdW-DF2": {"copies_by_their_bonds": {"H to 2 Rh": 18, "H to 4 Rh": 1}, "bonds_to_the_slab_Å": {"H–Rh": "1.73 to 2.00"}, "to_the_nearest_other_copy_Å": "2.05 to 2.79", "mean_bader_charge_e": -0.11, "work_function_eV": 5.67, "largest_move_of_a_slab_atom_Å": 0.09, "the_last_copy_is_bonded": "H to 2 Rh", "the_last_copy's_wavenumbers_cm-1": "517 971 1313", "structure_Å": "H 6.72 5.65 1.15; H 9.45 7.89 1.16; H 4.08 6.74 0.68; H 9.45 5.59 1.16; H 7.98 4.03 1.15; H 5.23 4.04 1.15; H 9.43 0.20 1.13; H 2.72 9.43 1.15; H 6.79 1.36 0.69; H 0.24 9.43 1.14; H 4.04 1.35 0.66; H 1.29 6.74 0.68; H 2.72 4.04 1.15; H 0.24 4.04 1.14; H 9.43 2.49 1.13; H 1.30 1.35 0.68; H 5.23 9.44 1.15; H 7.97 9.45 1.15; H 6.72 7.82 1.15"}}, {"copies": 25, "per_nm²": 21.5, "each_further_copy_eV": {"rev-vdW-DF2": -0.31, "r²SCAN+rVV10": -0.41, "optB88-vdW": -0.26, "RPBE": -0.13, "range": "0.28 eV, 101% of their mean size (0.15 eV without RPBE)", "signs": "agree"}, "mean_of_all_copies_eV": {"rev-vdW-DF2": -0.43, "r²SCAN+rVV10": -0.54, "optB88-vdW": -0.37, "RPBE": -0.26}, "in_rev-vdW-DF2": {"copies_by_their_bonds": {"H to 2 Rh": 25}, "bonds_to_the_slab_Å": {"H–Rh": "1.72 to 1.75"}, "to_the_nearest_other_copy_Å": "1.88 to 2.09", "mean_bader_charge_e": -0.07, "work_function_eV": 5.5, "largest_move_of_a_slab_atom_Å": 0.16, "the_last_copy's_wavenumbers_cm-1": "603 1088 1332", "structure_Å": "H 9.43 7.83 1.16; H 1.30 8.00 1.19; H 9.43 5.64 1.16; H 1.30 5.48 1.19; H 2.70 6.74 1.23; H 10.74 9.44 1.12; H 2.70 4.00 1.18; H 2.70 9.48 1.18; H 8.09 4.04 1.12; H 8.09 9.43 1.12; H 4.09 5.48 1.19; H 4.09 8.00 1.19; H 6.74 5.64 1.16; H 6.74 7.83 1.16; H 1.34 2.45 1.15; H 9.43 2.45 1.15; H 1.34 0.25 1.15; H 9.43 0.25 1.15; H 4.05 2.45 1.15; H 4.05 0.25 1.15; H 6.74 2.45 1.15; H 6.74 0.25 1.15; H 5.43 4.04 1.12; H 5.43 9.44 1.12; H -0.04 4.04 1.12"}}, {"copies": 27, "per_nm²": 23.2, "each_further_copy_eV": {"rev-vdW-DF2": -0.17, "r²SCAN+rVV10": -0.27, "optB88-vdW": -0.1, "RPBE": -0.03, "range": "0.24 eV, 168% of their mean size (0.17 eV without RPBE)", "signs": "too near zero to tell"}, "mean_of_all_copies_eV": {"rev-vdW-DF2": -0.41, "r²SCAN+rVV10": -0.52, "optB88-vdW": -0.35, "RPBE": -0.25}, "in_rev-vdW-DF2": {"copies_by_their_bonds": {"H to 2 Rh": 27}, "bonds_to_the_slab_Å": {"H–Rh": "1.72 to 1.75"}, "to_the_nearest_other_copy_Å": "1.90 to 2.06", "mean_bader_charge_e": -0.06, "work_function_eV": 5.37, "largest_move_of_a_slab_atom_Å": 0.14, "the_last_copy's_wavenumbers_cm-1": "605 1075 1318", "structure_Å": "H 9.38 7.98 1.19; H 1.34 8.12 1.21; H 9.38 5.50 1.19; H 1.34 5.36 1.21; H 2.70 6.74 1.19; H 10.75 9.49 1.17; H 2.70 3.99 1.16; H 2.70 9.49 1.16; H 8.09 4.03 1.10; H 8.09 9.44 1.10; H 4.05 5.36 1.21; H 4.05 8.12 1.21; H 6.79 5.50 1.19; H 6.79 7.98 1.19; H 1.35 2.43 1.14; H 9.43 2.44 1.14; H 1.35 0.26 1.14; H 9.42 0.26 1.14; H 4.04 2.43 1.14; H 4.04 0.26 1.14; H 6.74 2.44 1.14; H 6.74 0.26 1.14; H 5.42 3.99 1.17; H 5.42 9.49 1.17; H 10.75 3.99 1.17; H 5.35 6.74 1.20; H 10.82 6.74 1.20"}}], "denser_layers": "The search stopped at our limit of 24 copies a nm². The last rows may lie past any real saturation.", "whether_the_methods_agree_on_further_copies": {"margin_eV": 0.05, "on_each_member's_sign": {"agree": 8, "disagree": 0, "too_close_to_tell": 1}, "on_each_pair's_order": {"agree": 21, "disagree": 0, "too_close_to_tell": 15}}, "run_times": ["a search for a fragment's layers with the learned potential PET-MAD (107 atoms): 1,597 s on 16 vCPUs (AMD EPYC).", "anneals by molecular dynamics, and relaxations with a learned potential, and not DFT, 9 runs (81 to 107 atoms): 89 to 131 s each on one shared H100.", "relaxations with a learned potential, and not DFT, 9 runs (81 to 107 atoms): 1 to 2 s each on one shared H100.", "rev-vdW-DF2 relaxation of a slab in our DFT code, 38 runs (80 to 107 atoms): 36 to 370 s each on 16 vCPUs (AMD EPYC, Intel Xeon).", "rev-vdW-DF2 single point on a slab in our DFT code, with a search for lower electronic states, 11 runs (80 to 107 atoms): 26 to 1,184 s each on 16 vCPUs (AMD EPYC, Intel Xeon).", "r²SCAN+rVV10 single point on a slab in our DFT code, with a search for lower electronic states, 10 runs (80 to 107 atoms): 139 to 736 s each on 16 vCPUs (AMD EPYC, Intel Xeon).", "optB88-vdW single point on a slab in our DFT code, with a search for lower electronic states, 10 runs (80 to 107 atoms): 42 to 98 s each on 16 vCPUs (AMD EPYC, Intel Xeon).", "RPBE single point on a slab in our DFT code, with a search for lower electronic states, 10 runs (80 to 107 atoms): 31 to 194 s each on 16 vCPUs (AMD EPYC, Intel Xeon).", "rev-vdW-DF2 force constants of an adsorbate by finite differences in our DFT code, 9 runs (81 to 107 atoms): 109 to 230 s each on 16 vCPUs (AMD EPYC, Intel Xeon)."]}